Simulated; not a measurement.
{"formula": "Pd4AuSb", "space_group": "C2/m", "property": "electric field gradients and quadrupole couplings", "method": {"name": "r²SCAN", "program": "our DFT code", "known_error": "These runs use's own PAW data, which differ from the ground state's."}, "notes": ["The gradients are for atoms at rest. Vzz is the tensor's principal value of largest size. A coupling is the size of eQVzz/h, for the isotope's tabulated quadrupole moment Q (Stone, IAEA, INDC(NDS)-0833, 2021). A site's number counts its element's sites in the structure's order.", "Spin–orbit coupling is left out, which can move the gradients at and beside Au and Sb. In our tests it moved some heavy elements' by next to nothing, and Bi's in Bi₂Se₃ by over half."], "caution": "Some of these results are doubtful; see the notes after them.", "values": {"sites": {"Pd1": {"Vzz_1e21_V_per_m2": 4.83, "asymmetry": 0.1, "isotope": "105Pd", "quadrupole_coupling_size_MHz": 77.1, "highest_NQR_line_MHz": 23.1}, "Pd2": {"Vzz_1e21_V_per_m2": -3.24, "asymmetry": 0.74, "isotope": "105Pd", "quadrupole_coupling_size_MHz": 51.7, "highest_NQR_line_MHz": 14.3}, "Au": {"Vzz_1e21_V_per_m2": 13.7, "asymmetry": 0.02, "Vzz_axis": "towards a neighbouring Sb", "isotope": "197Au", "quadrupole_coupling_size_MHz": 181, "highest_NQR_line_MHz": 90.5}, "Sb": {"Vzz_1e21_V_per_m2": 11.5, "asymmetry": 0.22, "isotope": "121Sb", "quadrupole_coupling_size_MHz": 151, "highest_NQR_line_MHz": 44.7}}}, "structure": {"cell": {"a": 4.875, "b": 8.569, "c": 4.842, "beta": 105.47}, "sites": [["Pd", "4g", 0, 0.3353, 0], ["Pd", "4h", 0, 0.1652, 0.5], ["Au", "2a", 0, 0, 0], ["Sb", "2d", 0, 0.5, 0.5]], "relaxed_in": "r²SCAN", "starting_structure": "a calculated one from the Alexandria database"}, "ground_state": {"method": "r²SCAN", "program": "our DFT code", "energy_above_hull_meV_per_atom": 50, "magnetic_order": "none"}, "notes_on_the_results": {"notes": ["By Löwdin's projections in our DFT code, Au's d orbitals hold 9.72 electrons, and dxy + dx²−y² − (dxz + dyz)/2 − dz² is +0.05, with z along the axis of Vzz. These counts move charge from anions to cations, so they compare only between sites with like neighbours, and to about 0.03 electron. A positive imbalance makes Vzz more positive, but uneven p orbitals, which aren't counted, often outweigh it.", "The gradient at Pd1 and Pd2 is what is left of large parts that cancel. In our repeats of gradients over 0.3 × 10²¹ V/m² that passed our other checks, our DFT code's and VASP's sizes differed by over a quarter at 3 of 36 sites of Pd.", "The gradient at Au is less sure than the known error says. Those of linear gold(I) were 11 to 38% too small, and those of square-planar gold(III) up to 1.9 mm/s off, most of all where the measured one is near zero.", "At Pd1, Pd2 and Sb, a coarser mesh of k-points may change the gradient by up to a quarter, or by 0.04 × 10²¹ V/m² where it is small."]}, "run_times": {"this_property": ["Our DFT code, r²SCAN single point with electric field gradients (6 atoms, 4,500 k-points): 70 s on 16 vCPUs (Intel Xeon).", "Our DFT code, r²SCAN single point with electric field gradients on a coarser k-mesh as a check (6 atoms, 13×13×13 k-mesh): 58 s on 4 vCPUs (Intel Xeon).", "Our DFT code, r²SCAN single point (6 atoms, 10×10×10 k-mesh): 47 s on 4 vCPUs (AMD EPYC).", "Together these used 26 vCPU-minutes."]}}